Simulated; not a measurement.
{"material": "amorphous Hf₀.₆Zr₀.₄O₂ on monolayer MoS₂", "family": "amorphous insulators on monolayer channels", "design": {"channel": "MoS2", "host": "Hf", "guest": "Zr", "share": 0.4, "nitrogen": 0}, "what": "one periodic stack of amorphous Hf₀.₆Zr₀.₄O₂ and monolayer MoS₂, with two interfaces", "formula": "Hf21Mo12Zr14H8O74S24", "method": "A stack is periodic, with one perfect trigonal prismatic sheet of 12 formula units between the two faces of a film of the insulator. The film was melted and quenched alone by the learned potential PET-MAD, with every mass set to 25 u, and four hydrogens on each face, which extra anions balance (two H₂O in an oxide). Restraints kept it within 21 Å, the anions apart, and each hydrogen on an anion near its face. That potential, with D3's dispersion, laid the sheet on the film and set the stack's height. Then r²SCAN+rVV10 relaxed its atoms for up to about eight steps at Γ, and r²SCAN at one other k-point lined up the sheet and the film's middle by the potentials at their atoms. The insulator's edges are medians over 6 cells of the glass alone, which PET-MAD quenched and r²SCAN relaxed. They are from PBE0 with 1/ε∞ of exact exchange, in one snapshot of PET-MAD's zero-point and 300 K vibrations. The sheet is cut from the 2H crystal, as r²SCAN+rVV10 relaxes that. Its edges are the free sheet's in HSE06, each moved as spin–orbit coupling moves r²SCAN's. The code is our DFT code, but for the crystal, the spin–orbit shifts and the glass's ε∞, which are VASP's.", "check_against_measurements": {"summary": "This method failed its check, against 20 barriers for holes by photoemission on MoS₂ and WS₂ of one or more layers. A change of insulator was 1.31 eV off (root mean square), where 0.5 was allowed and predicting no change gives 1.28. The values were 1.0 eV off, and the worst, one each of TiO₂ and ZnO, 2.5 eV. Three changes of channel on silica were 0.95 eV off, against 0.57. Six conduction edges by internal photoemission were from 0.4 eV too low to 1.4 eV too high. These figures are from before hydrogen was tethered to the anions in the melt. The channel's gap, which the barrier for electrons subtracts, is unchecked, as are the density, the permittivity and the bonds.", "properties": {}}, "caveats": ["The barriers rest on the dipoles of the film's faces, which the potential and the assumed amount of hydrogen set, and the standard errors leave that out. The potential feels no long-range field, and nothing keeps a film unpolarised. So a stack's barriers are for the film's middle, between faces whose own can differ by 2 eV. An insulator that is grown on a sheet may meet it quite differently, and its screening of the sheet's gap isn't included.", "A stack has a gap if r²SCAN gives it over 0.3 eV at its one k-point. The others are averaged in, and the mean is unsound if they are the majority.", "By our own rule, a cell is partly crystallised if its cations' strongest Bragg peak is over half a perfect crystal's. Glassy ones have 0.15 to 0.4 of it, and some lie between.", "The hybrid's gaps of these glasses can miss those of real films by about 2 eV either way. Silica's is 9.9 eV against a measured 8.9 (Afanas'ev and Stesmans, 2000).", "The quick quench leaves defects in some films, such as molecules of water, or silicon with under four anions."], "against_photoemission": "This very pair wasn't compared. In the check's Hf₀.₆₄Al₀.₃₆O₁.₈₂ on multilayer MoS₂, the barrier for holes is 0.34 eV below one group's measured value. In the check's HfO₂ on multilayer MoS₂, the barrier for holes is 0.19 eV above the median of 2 series of measurements (whose values span 0.2 eV). This design may miss by another amount.", "this_stack": {"electron_barrier_ev": 2.085, "hole_barrier_ev": 1.624, "r2scan_gap_at_one_k_point_ev": 2.125}, "mean_of_all_stacks": {"electron_barrier_ev": 2.072, "hole_barrier_ev": 1.637, "percent_with_a_gap": 100.0}, "partly_crystallised": false, "strongest_bragg_peak_of_the_cations": 0.258, "closest_pair_across_without_hydrogen": {"atoms": "S–O", "angstrom": 3.0}, "hydrogens_on_no_anion": 0, "oxygens_with_two_or_more_hydrogens": 0, "quench_ps": 14.1, "structure_from_learned_potential": {"lattice_angstrom": [[11.0, 0.0, 0.0], [-5.5, 9.526, 0.0], [0.0, 0.0, 24.806]], "sites_fractional": [["Mo", 0.1827, 0.6746, 0.0455], ["S", 0.8479, 0.3395, 0.9828], ["S", 0.8489, 0.3414, 0.108], ["Mo", 0.3489, 0.0077, 0.0457], ["S", 0.0164, 0.6744, 0.9826], ["S", 0.0153, 0.6738, 0.1079], ["Mo", 0.1816, 0.1737, 0.0451], ["S", 0.8492, 0.8416, 0.9827], ["S", 0.8488, 0.8415, 0.108], ["Mo", 0.3496, 0.5079, 0.0456], ["S", 0.0151, 0.1738, 0.9826], ["S", 0.0152, 0.174, 0.1079], ["Mo", 0.5159, 0.8416, 0.0456], ["S", 0.1837, 0.5081, 0.9833], ["S", 0.1822, 0.5076, 0.1082], ["Mo", 0.5155, 0.3403, 0.0453], ["S", 0.1825, 0.0072, 0.9829], ["S", 0.1825, 0.0086, 0.1077], ["Mo", 0.6826, 0.6749, 0.0452], ["S", 0.3488, 0.3409, 0.9827], ["S", 0.3479, 0.3402, 0.1077], ["Mo", 0.8485, 0.0078, 0.0454], ["S", 0.5155, 0.6749, 0.9829], ["S", 0.5163, 0.6751, 0.1082], ["Mo", 0.6817, 0.1736, 0.0458], ["S", 0.3493, 0.8414, 0.983], ["S", 0.3491, 0.8413, 0.1083], ["Mo", 0.8494, 0.5073, 0.0449], ["S", 0.5155, 0.1733, 0.9833], ["S", 0.5154, 0.1745, 0.1083], ["Mo", 0.0157, 0.8409, 0.0455], ["S", 0.6823, 0.5076, 0.9824], ["S", 0.684, 0.5089, 0.1074], ["Mo", 0.0152, 0.3402, 0.0453], ["S", 0.6819, 0.0078, 0.983], ["S", 0.6823, 0.0077, 0.1083], ["O", 0.5364, 0.422, 0.2192], ["Hf", 0.525, 0.2012, 0.784], ["Zr", 0.5774, 0.374, 0.4089], ["O", 0.7471, 0.5394, 0.3587], ["O", 0.0198, 0.129, 0.5518], ["O", 0.1685, 0.2676, 0.4709], ["O", 0.266, 0.577, 0.4174], ["O", 0.495, 0.4356, 0.6401], ["O", 0.5433, 0.7652, 0.3998], ["O", 0.0308, 0.4451, 0.8751], ["O", 0.0525, 0.838, 0.22], ["Hf", 0.5913, 0.8449, 0.476], ["O", 0.5339, 0.2689, 0.8576], ["Hf", 0.1956, 0.3548, 0.5463], ["O", 0.6198, 0.6944, 0.5104], ["O", 0.8612, 0.8374, 0.3325], ["O", 0.8356, 0.6246, 0.26], ["Hf", 0.0211, 0.8343, 0.2988], ["Zr", 0.0679, 0.3825, 0.693], ["O", 0.3123, 0.2587, 0.5538], ["O", 0.2352, 0.3529, 0.3638], ["O", 0.0883, 0.0462, 0.4082], ["O", 0.7885, 0.7749, 0.5962], ["Hf", 0.6675, 0.7263, 0.717], ["O", 0.1566, 0.266, 0.7249], ["Hf", 0.4367, 0.0548, 0.4565], ["O", 0.9673, 0.6262, 0.5441], ["O", 0.8828, 0.2195, 0.7236], ["Zr", 0.9216, 0.5875, 0.4075], ["O", 0.9462, 0.4154, 0.4029], ["O", 0.3713, 0.5506, 0.5703], ["O", 0.3641, 0.236, 0.7622], ["O", 0.9132, 0.1865, 0.4398], ["O", 0.3683, 0.7991, 0.6999], ["O", 0.3827, 0.9881, 0.8054], ["O", 0.6793, 0.3416, 0.7407], ["O", 0.6437, 0.8457, 0.7724], ["O", 0.0899, 0.5173, 0.7484], ["Hf", 0.5761, 0.6134, 0.5853], ["O", 0.6127, 0.2025, 0.4069], ["O", 0.346, 0.9583, 0.3867], ["O", 0.5709, 0.6308, 0.3137], ["O", 0.9936, 0.9027, 0.5201], ["O", 0.657, 0.4971, 0.5563], ["O", 0.71, 0.9512, 0.5474], ["O", 0.7575, 0.0991, 0.6312], ["O", 0.105, 0.7037, 0.4525], ["O", 0.4854, 0.3339, 0.3333], ["Hf", 0.4752, 0.8833, 0.7705], ["O", 0.3234, 0.6809, 0.3243], ["O", 0.0729, 0.7161, 0.3481], ["O", 0.8135, 0.2776, 0.5365], ["Hf", 0.635, 0.0883, 0.5659], ["Hf", 0.7197, 0.7371, 0.3873], ["O", 0.3613, 0.7231, 0.8164], ["O", 0.0998, 0.7309, 0.8304], ["O", 0.5195, 0.5478, 0.7487], ["Hf", 0.8523, 0.9906, 0.607], ["O", 0.8376, 0.7108, 0.714], ["O", 0.6248, 0.2343, 0.6191], ["Hf", 0.1616, 0.2071, 0.8024], ["O", 0.5316, 0.5315, 0.4157], ["Zr", 0.1784, 0.9163, 0.8027], ["Hf", 0.1723, 0.0455, 0.5698], ["O", 0.3863, 0.2083, 0.4305], ["Zr", 0.9729, 0.4508, 0.5738], ["Zr", 0.3544, 0.6798, 0.6344], ["O", 0.1716, 0.8717, 0.6021], ["Zr", 0.2553, 0.1692, 0.3654], ["O", 0.5113, 0.0742, 0.7095], ["O", 0.2534, 0.4139, 0.825], ["O", 0.6236, 0.049, 0.4786], ["O", 0.0833, 0.3583, 0.6096], ["O", 0.1862, 0.6396, 0.5901], ["O", 0.0922, 0.4416, 0.5066], ["Hf", 0.5053, 0.2983, 0.5823], ["O", 0.3451, 0.1311, 0.629], ["Hf", 0.9978, 0.8965, 0.701], ["O", 0.3778, 0.8287, 0.4771], ["Zr", 0.8182, 0.0566, 0.7727], ["Hf", 0.7267, 0.2428, 0.6864], ["O", 0.2645, 0.9834, 0.5088], ["O", 0.1821, 0.8975, 0.7186], ["O", 0.5314, 0.1871, 0.5236], ["Hf", 0.4028, 0.5611, 0.3661], ["O", 0.0437, 0.0141, 0.635], ["Zr", 0.1064, 0.3761, 0.4258], ["O", 0.76, 0.4395, 0.4572], ["Hf", 0.3415, 0.9604, 0.6588], ["Hf", 0.7799, 0.2607, 0.4539], ["O", 0.5617, 0.725, 0.6497], ["Zr", 0.1559, 0.5813, 0.8208], ["Zr", 0.1962, 0.7783, 0.5298], ["O", 0.2184, 0.0918, 0.855], ["O", 0.2893, 0.5095, 0.6811], ["O", 0.7833, 0.907, 0.441], ["O", 0.1783, 0.0297, 0.307], ["Zr", 0.381, 0.3912, 0.7078], ["Zr", 0.2567, 0.7577, 0.3933], ["O", 0.0407, 0.9865, 0.7746], ["O", 0.6557, 0.0812, 0.7926], ["O", 0.9707, 0.1569, 0.8253], ["Hf", 0.9796, 0.0538, 0.4681], ["O", 0.8431, 0.7068, 0.4424], ["O", 0.8329, 0.9467, 0.6976], ["O", 0.9052, 0.411, 0.6523], ["O", 0.4429, 0.9126, 0.5975], ["Hf", 0.6292, 0.4999, 0.2863], ["Zr", 0.8375, 0.6991, 0.5239], ["H", 0.4754, 0.3658, 0.1908], ["H", 0.1281, 0.9203, 0.2038], ["H", 0.8618, 0.64, 0.2224], ["H", 0.3679, 0.7367, 0.2929], ["H", 0.594, 0.2949, 0.8885], ["H", 0.3113, 0.1411, 0.8714], ["H", 0.0088, 0.3493, 0.8794], ["H", 0.3538, 0.477, 0.8257]]}, "structure_after_r2scan": {"lattice_angstrom": [[11.0, 0.0, 0.0], [-5.5, 9.526, 0.0], [0.0, 0.0, 24.806]], "sites_fractional": [["Mo", 0.2043, 0.6176, 0.0369], ["S", 0.8707, 0.2833, 0.9741], ["S", 0.8716, 0.2845, 0.0999], ["Mo", 0.3714, 0.951, 0.0369], ["S", 0.0382, 0.6189, 0.9742], ["S", 0.0378, 0.6174, 0.1001], ["Mo", 0.2043, 0.1174, 0.037], ["S", 0.8718, 0.7846, 0.9739], ["S", 0.8703, 0.7838, 0.1], ["Mo", 0.3715, 0.4516, 0.0372], ["S", 0.038, 0.1176, 0.9739], ["S", 0.0377, 0.1173, 0.0999], ["Mo", 0.5379, 0.7842, 0.0366], ["S", 0.2052, 0.4511, 0.9741], ["S", 0.2045, 0.4512, 0.1], ["Mo", 0.5383, 0.284, 0.0369], ["S", 0.2042, 0.9503, 0.9741], ["S", 0.205, 0.9511, 0.0999], ["Mo", 0.7045, 0.6179, 0.0367], ["S", 0.3711, 0.2845, 0.9744], ["S", 0.3717, 0.2844, 0.0998], ["Mo", 0.8712, 0.9508, 0.0369], ["S", 0.5375, 0.6175, 0.9737], ["S", 0.5386, 0.6186, 0.0998], ["Mo", 0.7046, 0.1174, 0.0371], ["S", 0.3708, 0.7843, 0.9737], ["S", 0.3715, 0.7842, 0.0997], ["Mo", 0.8721, 0.4511, 0.0366], ["S", 0.5381, 0.1171, 0.9739], ["S", 0.5379, 0.1176, 0.1], ["Mo", 0.0376, 0.7841, 0.0374], ["S", 0.7052, 0.4511, 0.974], ["S", 0.7055, 0.4514, 0.0995], ["Mo", 0.0381, 0.2843, 0.0369], ["S", 0.7049, 0.9513, 0.9738], ["S", 0.7043, 0.9504, 0.0998], ["O", 0.5382, 0.4499, 0.2185], ["Hf", 0.5184, 0.2185, 0.7871], ["Zr", 0.5698, 0.3892, 0.4098], ["O", 0.738, 0.5538, 0.3605], ["O", 0.0153, 0.1472, 0.5554], ["O", 0.1606, 0.2859, 0.4741], ["O", 0.2577, 0.593, 0.42], ["O", 0.4885, 0.4532, 0.6433], ["O", 0.5348, 0.7793, 0.4036], ["O", 0.0272, 0.4541, 0.8761], ["O", 0.0468, 0.8565, 0.2209], ["Hf", 0.5852, 0.8621, 0.4789], ["O", 0.5333, 0.2855, 0.861], ["Hf", 0.1882, 0.3723, 0.5493], ["O", 0.6147, 0.7125, 0.5138], ["O", 0.8554, 0.852, 0.3355], ["O", 0.8295, 0.6442, 0.2626], ["Hf", 0.0129, 0.8483, 0.3], ["Zr", 0.0605, 0.3984, 0.6957], ["O", 0.3053, 0.2762, 0.5572], ["O", 0.2252, 0.3684, 0.3673], ["O", 0.0798, 0.0643, 0.4122], ["O", 0.7804, 0.7907, 0.6001], ["Hf", 0.6604, 0.7445, 0.72], ["O", 0.1484, 0.2805, 0.7272], ["Hf", 0.4283, 0.0707, 0.4594], ["O", 0.9596, 0.6434, 0.5468], ["O", 0.875, 0.2359, 0.7267], ["Zr", 0.9139, 0.605, 0.4096], ["O", 0.9364, 0.4319, 0.4062], ["O", 0.3645, 0.5683, 0.5733], ["O", 0.3578, 0.2547, 0.7651], ["O", 0.9045, 0.2037, 0.4438], ["O", 0.3573, 0.8146, 0.7029], ["O", 0.3756, 0.0063, 0.8085], ["O", 0.6712, 0.3575, 0.7434], ["O", 0.6357, 0.8643, 0.7745], ["O", 0.0829, 0.535, 0.7507], ["Hf", 0.5686, 0.6299, 0.5888], ["O", 0.6048, 0.2183, 0.4103], ["O", 0.3387, 0.9737, 0.3895], ["O", 0.5631, 0.6476, 0.3167], ["O", 0.985, 0.9194, 0.5233], ["O", 0.6507, 0.5144, 0.5598], ["O", 0.7082, 0.9712, 0.5497], ["O", 0.7492, 0.1142, 0.6346], ["O", 0.0968, 0.7201, 0.4546], ["O", 0.4755, 0.3527, 0.3344], ["Hf", 0.4678, 0.9022, 0.7726], ["O", 0.3196, 0.6979, 0.327], ["O", 0.065, 0.732, 0.3503], ["O", 0.8056, 0.2957, 0.54], ["Hf", 0.6276, 0.1044, 0.5693], ["Hf", 0.7124, 0.7536, 0.3899], ["O", 0.3547, 0.7417, 0.8183], ["O", 0.0945, 0.748, 0.8337], ["O", 0.5128, 0.5667, 0.7517], ["Hf", 0.8464, 0.0075, 0.6103], ["O", 0.8302, 0.7288, 0.7187], ["O", 0.6156, 0.2496, 0.6224], ["Hf", 0.1562, 0.2265, 0.8051], ["O", 0.5242, 0.5464, 0.4188], ["Zr", 0.1718, 0.9343, 0.8071], ["Hf", 0.166, 0.0625, 0.5728], ["O", 0.3784, 0.2236, 0.4321], ["Zr", 0.9646, 0.4686, 0.5771], ["Zr", 0.347, 0.6979, 0.6373], ["O", 0.1664, 0.8883, 0.6049], ["Zr", 0.245, 0.1848, 0.3678], ["O", 0.5039, 0.0888, 0.7129], ["O", 0.252, 0.4364, 0.824], ["O", 0.6153, 0.065, 0.482], ["O", 0.0742, 0.3734, 0.6126], ["O", 0.1779, 0.6559, 0.5929], ["O", 0.0847, 0.4599, 0.5099], ["Hf", 0.4985, 0.3154, 0.5851], ["O", 0.3385, 0.1487, 0.632], ["Hf", 0.9903, 0.9141, 0.705], ["O", 0.3691, 0.8449, 0.4796], ["Zr", 0.8112, 0.0748, 0.7764], ["Hf", 0.7195, 0.2592, 0.6893], ["O", 0.2562, 0.9992, 0.5118], ["O", 0.1764, 0.9187, 0.7221], ["O", 0.5234, 0.2032, 0.5266], ["Hf", 0.3948, 0.5757, 0.3694], ["O", 0.0363, 0.027, 0.6379], ["Zr", 0.0969, 0.3929, 0.4291], ["O", 0.7505, 0.4569, 0.4594], ["Hf", 0.3324, 0.9771, 0.6618], ["Hf", 0.7717, 0.2787, 0.4576], ["O", 0.5544, 0.7434, 0.6528], ["Zr", 0.1496, 0.598, 0.8228], ["Zr", 0.1883, 0.7937, 0.5319], ["O", 0.2132, 0.1122, 0.8584], ["O", 0.2813, 0.526, 0.6838], ["O", 0.7752, 0.9238, 0.4433], ["O", 0.1681, 0.0435, 0.3103], ["Zr", 0.3737, 0.4091, 0.7109], ["Zr", 0.2489, 0.7733, 0.3953], ["O", 0.0351, 0.0063, 0.7783], ["O", 0.6492, 0.1003, 0.7954], ["O", 0.9666, 0.181, 0.8279], ["Hf", 0.9703, 0.0709, 0.4717], ["O", 0.8355, 0.7231, 0.445], ["O", 0.8269, 0.9647, 0.7007], ["O", 0.8971, 0.427, 0.6554], ["O", 0.4366, 0.9286, 0.601], ["Hf", 0.6215, 0.5189, 0.2881], ["Zr", 0.8281, 0.7156, 0.5268], ["H", 0.4848, 0.3889, 0.1896], ["H", 0.1256, 0.9375, 0.2053], ["H", 0.8534, 0.6559, 0.2247], ["H", 0.3693, 0.7551, 0.2965], ["H", 0.6012, 0.3498, 0.8863], ["H", 0.305, 0.161, 0.8756], ["H", 0.9915, 0.3547, 0.8709], ["H", 0.3519, 0.5029, 0.8232]]}, "definitions": "The barrier for holes is the channel's valence edge less the insulator's, and that for electrons is the insulator's conduction edge less the channel's. By our own rule, the glass's valence edge passes over one filled level for every 20 anions, which in oxides usually puts it 0.2 to 0.7 eV under the highest, and with nitrogen can put it further. Its conduction edge passes over up to as many empty levels that are spread over fewer than ten atoms.", "run_times": ["r²SCAN and HSE06 on the channel in our DFT code, 2 runs (3 to 12 atoms): 8 to 30 s each on 16 vCPUs (AMD EPYC, Intel Xeon).", "melt, quench and vibrations of the glass with PET-MAD, 6 runs (99 atoms): 1,323 to 3,395 s each on 4 vCPUs (AMD EPYC, Intel Xeon).", "r²SCAN relaxation of the glass in our DFT code, 6 runs (99 atoms): 97 to 280 s each on 16 vCPUs (AMD EPYC, Intel Xeon).", "levels of the glass in our DFT code, once with HSE06 and twice with dielectric-dependent PBE0, 6 runs (99 atoms): 339 to 911 s each on 16 vCPUs (AMD EPYC, Intel Xeon).", "melt and quench of the film with PET-MAD, 16 runs (117 atoms): 685 to 2,008 s each on 4 vCPUs (AMD EPYC, Intel Xeon).", "relaxation of the sheet on the film with PET-MAD and D3, 16 runs (153 atoms): 316 to 652 s each on 4 vCPUs (AMD EPYC, Intel Xeon).", "r²SCAN+rVV10 relaxation of the stack in our DFT code, 16 runs (153 atoms): 73 to 204 s each on 16 vCPUs (AMD EPYC, Intel Xeon)."]}